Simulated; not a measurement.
{"formula": "WPd5Pt6", "space_group": "Immm", "property": "relaxed structure and formation energy", "method": {"name": "r²SCAN", "program": "dft", "known_error": "On alloys and other crystals with few anions or none in our tests, it missed measured formation enthalpies by 0.05 eV per atom and volumes by 1.5% on average. Its competing phases and elements may have used any of our builds. Put on one zero, their energies agreed within 0.13 meV per atom in nine of ten, but about one magnetic run in fifty ended in another state."}, "notes": ["A learned potential took the relaxation's first steps, and DFT finished it. No distortion of lower symmetry was looked for, except any that an order of spins or orbitals brings, so the crystal may be unstable against one.", "The values with spin–orbit coupling rest on a further run, with no atom moved. All the others leave it out.", "The hull is built from a list of measured and predicted phases of these elements, in the same method. Most of those were relaxed by a learned potential and then loosely by DFT, which in a few left the potential's cell as it was.", "In our tests the cohesive energies of 22 transition metals missed by 0.4 eV per atom on average, and a compound carries its elements' errors in proportion.", "The states at the Fermi level are averaged over about 0.1 eV.", "A label such as Pd1 counts that element's sites, in the structure's order.", "The formation energy is relative to bcc W, fcc Pd (ferromagnetic in r²SCAN, unlike the real metal; the moments lower that metal by about 10 meV per Pd atom) and fcc Pt.", "Our list of phases has no other structure of this formula, so none was compared."], "structure": {"cell": {"a": 3.905, "b": 7.882, "c": 11.741}, "sites": [["W", "2a", 0, 0, 0], ["Pd", "2d", 0.5, 0, 0.5], ["Pd", "4i", 0, 0, 0.3356], ["Pd", "4j", 0.5, 0, 0.1651], ["Pt", "4h", 0, 0.26, 0.5], ["Pt", "8l", 0, 0.2451, 0.1646]], "relaxed_in": "r²SCAN", "before_relaxation": {"source": "a guess, made by putting other elements into another crystal's structure, and relaxing or resizing it with learned potentials", "space_group": "Immm", "cell": {"a": 3.912, "b": 7.873, "c": 11.763}, "sites": [["W", "2a", 0, 0, 0], ["Pd", "2d", 0.5, 0, 0.5], ["Pd", "4i", 0, 0, 0.3355], ["Pd", "4j", 0.5, 0, 0.1627], ["Pt", "4h", 0, 0.2577, 0.5], ["Pt", "8l", 0, 0.2459, 0.1642]]}}, "values": {"formation_energy_eV_per_atom": -0.165, "energy_above_hull_meV_per_atom": 0, "cohesive_energy_eV_per_atom": 5.38, "band_gap_eV": 0.0, "states_at_fermi_level_per_eV_per_atom": 1.06, "unenhanced_sommerfeld_coefficient_mJ_per_K2_per_mol_of_atoms": 2.49, "density_g_per_cm3": 17.33, "volume_Å3_per_atom": 15.06, "magnetic_order": "none", "formation_energy_with_spin_orbit_eV_per_atom": -0.158, "band_gap_with_spin_orbit_eV": 0.0, "states_at_fermi_level_with_spin_orbit_per_eV_per_atom": 1.03, "dimensions_of_bonding": 3, "is_polar": false, "nearest_neighbours_Å": {"Pd–Pt": 2.71, "W–Pt": 2.72, "Pd–Pd": 2.75}, "neighbours": {"W": "8 Pt (4 at 2.72 and 4 at 2.73 Å) and 4 Pd at 2.75 Å [cuboctahedron]", "Pd1": "4 Pd at 2.75 Å and 8 Pt (4 at 2.79 and 4 at 2.83 Å) [cuboctahedron]", "Pd2": "4 Pd (2 at 2.75 and 2 at 2.80 Å) and 8 Pt (2 at 2.79, 4 at 2.80 and 2 at 2.82 Å) [cuboctahedron]", "Pd3": "8 Pt (2 at 2.71, 4 at 2.75 and 2 at 2.83 Å), 2 W at 2.75 Å and 2 Pd at 2.80 Å [cuboctahedron]", "Pt1": "6 Pd (2 at 2.71, 2 at 2.82 and 2 at 2.83 Å), 2 W at 2.72 Å and 4 Pt at 2.75 Å [cuboctahedron]", "Pt2": "1 W at 2.73 Å, 7 Pd at 2.75 to 2.83 Å and 4 Pt (2 at 2.75 and 2 at 2.80 Å) [cuboctahedron]"}, "shortest_distances_of_other_pairs_Å": {"W–W": 3.91}, "lowest_mixture_of_other_formulas": [{"formula": "WPd4Pt4", "space_group": "I4/mmm", "share_of_atoms": 0.586, "formation_energy_eV_per_atom": -0.179, "structure_is_from": "Alexandria"}, {"formula": "Pd5Pt3", "space_group": "R-3m", "share_of_atoms": 0.25, "formation_energy_eV_per_atom": -0.035, "structure_is_from": "Alexandria"}, {"formula": "WPt8", "space_group": "I4/mmm", "share_of_atoms": 0.164, "formation_energy_eV_per_atom": -0.208, "structure_is_from": "OQMD"}], "energy_above_that_mixture_meV_per_atom": -17}, "notes_on_the_results": {"notes": ["The relaxed crystal is itself among the listed phases, one built by analogy with a form of WNi₅Pt₆.", "No lower state came from starting with parallel or opposed spins."]}, "run_times": {"relaxation_and_ground_state": ["The learned potential PET-MAD, first guess at the structure, which DFT may not use (12 atoms): 10 s on 4 vCPUs (AMD EPYC).", "r²SCAN single point, 19 runs (12 atoms): from 16 s (189 k-points, light settings) to 77 s (189 k-points, spin-polarised, light settings) on 4 vCPUs (Intel Xeon), summing to 13 min.", "r²SCAN single point, 3 runs: from 16 s (12 atoms, 189 k-points, spin-polarised, light settings) to 35 s (24 atoms, 144 k-points, spin-polarised, light settings) on 16 vCPUs (Intel Xeon), summing to 67 s.", "r²SCAN relaxation, 2 runs (12 atoms): 16 s (540 k-points, 4 steps) and 20 s (288 k-points, 5 steps) on 16 vCPUs (Intel Xeon).", "r²SCAN single point with band energies (12 atoms, 288 k-points, bands at 192 k-points): 22 s on 16 vCPUs (Intel Xeon).", "r²SCAN single point with density of states (12 atoms, 128 k-points, 1,024-point k-mesh for the density of states): 17 s on 16 vCPUs (Intel Xeon).", "r²SCAN+SOC single point with density of states (12 atoms, 128 k-points, 1,024-point k-mesh for the density of states): 43 s on 16 vCPUs (Intel Xeon).", "Together these used 1.7 vCPU-hours."]}}